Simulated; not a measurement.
{"formula": "Ba6Sr2NiRh", "space_group": "Fm-3m", "property": "electric field gradients and quadrupole couplings", "method": {"name": "r²SCAN", "program": "dft", "known_error": "In our tests on 74 crystals, 83 quadrupole couplings of various elements lay typically 10% from the measured ones, and within 25% four times in five, though small ones can be far off."}, "notes": ["The gradients are for atoms at rest. Vzz is the tensor's principal value of largest size. A coupling is the size of eQVzz/h, for the isotope's tabulated quadrupole moment Q (Stone, IAEA, INDC(NDS)-0833, 2021)."], "structure": {"cell": {"a": 12.543}, "sites": [["Ba", "24e", 0.2526, 0, 0], ["Sr", "8c", 0.25, 0.25, 0.25], ["Ni", "4a", 0, 0, 0], ["Rh", "4b", 0.5, 0.5, 0.5]], "relaxed_in": "r²SCAN", "starting_structure": "a calculated one from the Alexandria database"}, "values": {"sites": {"Ba": {"Vzz_1e21_V_per_m2": -5.66, "asymmetry": 0.0, "Vzz_axis": "along ⟨100⟩ (along its bonds to Ni and Rh)", "isotope": "137Ba", "quadrupole_coupling_size_MHz": 32.3, "highest_NQR_line_MHz": 16.2}, "Sr": {"Vzz_1e21_V_per_m2": 0.0}, "Ni": {"Vzz_1e21_V_per_m2": 0.0}, "Rh": {"Vzz_1e21_V_per_m2": 0.0}}}, "ground_state": {"method": "r²SCAN", "program": "dft", "energy_above_hull_meV_per_atom": 85, "magnetic_order": "none"}, "notes_on_the_results": {"notes": ["Among the atoms of Ba, Vzz lies along 3 different directions."]}, "run_times": {"this_property": ["r²SCAN single point with electric field gradients (10 atoms, 1,024 k-points): 16 s on 16 vCPUs (AMD EPYC).", "r²SCAN single point with electric field gradients (10 atoms, 7×7×7 k-mesh): 33 s on 4 vCPUs (Intel Xeon).", "Together these used 6.5 vCPU-minutes."]}}